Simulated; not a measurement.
{"formula": "Ba2AlUS6", "space_group": "Fm-3m", "property": "electric field gradients and quadrupole couplings", "method": {"name": "r²SCAN", "program": "dft", "known_error": "In our tests on 74 crystals, none a known magnet or with a U, 83 quadrupole couplings lay typically 10% from the measured ones, but small ones can be far off, and in four salts with nearly degenerate d orbitals Fe's Mössbauer splittings were mostly 1.6 to 3 times too large."}, "notes": ["The gradients are for atoms at rest. Vzz is the tensor's principal value of largest size. A coupling is the size of eQVzz/h, for the isotope's tabulated quadrupole moment Q (Stone, IAEA, INDC(NDS)-0833, 2021).", "Spin–orbit coupling is left out, which can move the gradients at and beside U. In our tests it moved some heavy elements' by next to nothing, and Bi's in Bi₂Se₃ by over half.", "The gradients are those of the magnetic state, whose order, uneven filling of the orbitals or slight distortion can give a site a gradient or an asymmetry that the structure's symmetry forbids. Where it makes a site's atoms differ, the largest is given. An NQR line leaves out the hyperfine field of that order, which would split it.", "The remaining notes are on the crystal's structure and ground state.", "A partly filled 5f shell has several states in r²SCAN, and a calculation can end in one that is up to 0.1 eV per atom above the lowest, with another gap and another ranking of the magnetic orders.", "The ground state's moments on uranium are the spins alone, without the orbital moments that spin–orbit coupling brings. The real moments on uranium, and their order, may be quite different, or they may vanish.", "r²SCAN puts the filled 5f levels of uranium too high and the empty ones too low, so the real gap may be much wider than r²SCAN's.", "r²SCAN can choose the wrong magnetic order, or give one to a crystal that really has none."], "structure": {"cell": {"a": 9.933}, "sites": [["Ba", "8c", 0.25, 0.25, 0.25], ["Al", "4a", 0, 0, 0], ["U", "4b", 0.5, 0.5, 0.5], ["S", "24e", 0.2409, 0, 0]], "relaxed_in": "r²SCAN", "starting_structure": "a calculated one from the Alexandria database"}, "values": {"sites": {"Ba": {"Vzz_1e21_V_per_m2": 0.0}, "Al": {"Vzz_1e21_V_per_m2": 0.0}, "U": {"Vzz_1e21_V_per_m2": null}, "S": {"Vzz_1e21_V_per_m2": 2.7, "asymmetry": 0.0, "Vzz_axis": "along ⟨100⟩ (along its bonds to Al and U)", "isotope": "33S", "quadrupole_coupling_size_MHz": 4.52, "highest_NQR_line_MHz": 2.26}}}, "ground_state": {"method": "r²SCAN", "program": "dft", "energy_above_hull_meV_per_atom": 31, "magnetic_order": "antiferromagnetic"}, "notes_on_the_results": {"notes": ["In 10²¹ V/m², Vzz comes out as +0.07 (asymmetry 0.00) at U. That isn't given as a value, since the f shell may be partly filled, and this calculation can't be relied on for which of its orbitals are filled.", "Among the atoms of S, Vzz lies along 3 different directions.", "By Löwdin's projections, S's p orbital along the axis of Vzz holds 1.44 electrons, and the two across it 1.60 each on average. These counts move charge from anions to cations, so they compare only between sites with like neighbours, and to about 0.03 electron. In our tests an imbalance of under 0.2 electron followed the gradient poorly."]}, "run_times": {"this_property": ["r²SCAN single point with electric field gradients (20 atoms, 108 k-points, spin-polarised): 2.0 min on 16 vCPUs (Intel Xeon).", "r²SCAN single point (20 atoms, 108 k-points, spin-polarised): 41 s on 16 vCPUs (Intel Xeon).", "Together these used 44 vCPU-minutes."]}}